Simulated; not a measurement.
{"formula": "Sc2Cu3Al5", "space_group": "Cmc2_1", "property": "relaxed structure and formation energy", "method": {"name": "r²SCAN", "program": "dft", "known_error": "On alloys and other crystals with few anions or none in our tests, it missed measured formation enthalpies by 0.05 eV per atom and volumes by 1.5% on average."}, "notes": ["A learned potential took the relaxation's first steps, and DFT finished it. No distortion of lower symmetry was looked for, except any that an order of spins or orbitals brings, so the crystal may be unstable against one.", "The hull is built from a list of measured and predicted phases of these elements, in the same method. Most of those were relaxed by a learned potential and then loosely by DFT, which in a few left the potential's cell as it was.", "In our tests the cohesive energies of 22 transition metals missed by 0.4 eV per atom on average, and a compound carries its elements' errors in proportion.", "The states at the Fermi level are averaged over about 0.1 eV.", "A label such as Sc1 counts that element's sites, in the structure's order.", "The formation energy is relative to hcp Sc (ferromagnetic in r²SCAN, unlike the real metal; the moments lower it by about 40 meV per atom), fcc Cu and fcc Al.", "Our list of phases has no other structure of this formula, so none was compared."], "values": {"formation_energy_eV_per_atom": -0.428, "energy_above_hull_meV_per_atom": 20, "cohesive_energy_eV_per_atom": 4.2, "band_gap_eV": 0.0, "states_at_fermi_level_per_eV_per_atom": 0.37, "unenhanced_sommerfeld_coefficient_mJ_per_K2_per_mol_of_atoms": 0.88, "density_g_per_cm3": 4.37, "volume_Å3_per_atom": 15.79, "magnetic_order": "none", "dimensions_of_bonding": 3, "is_polar": true, "nearest_neighbours_Å": {"Cu–Al": 2.43, "Sc–Cu": 2.7, "Sc–Al": 2.89}, "neighbours": {"Sc1": "5 Cu (1 at 2.70, 2 at 2.80 and 2 at 2.95 Å), 8 Al at 2.90 to 3.20 Å and 2 Sc at 3.40 Å", "Sc2": "10 Al at 2.89 to 3.35 Å and 4 Cu (2 at 2.92 and 2 at 3.09 Å)", "Cu1": "6 Al at 2.43 to 2.68 Å and 3 Sc (1 at 2.70 and 2 at 2.92 Å)", "Cu2": "7 Al at 2.45 to 2.50 Å and 2 Sc at 3.09 Å", "Cu3": "5 Al at 2.43 to 2.55 Å and 4 Sc (2 at 2.80 and 2 at 2.95 Å)", "Al1": "3 Cu (2 at 2.43 and 1 at 2.53 Å), 5 Al (1 at 2.76, 2 at 3.05 and 2 at 3.11 Å) and 4 Sc (2 at 2.94, 1 at 2.98 and 1 at 3.01 Å)", "Al2": "4 Cu (1 at 2.43 and 3 at 2.47 Å), 5 Al (1 at 2.65, 2 at 2.89 and 2 at 3.07 Å) and 3 Sc (2 at 2.95 and 1 at 3.08 Å)", "Al3": "3 Cu (2 at 2.45 and 1 at 2.46 Å), 4 Al (1 at 2.65, 1 at 2.76 and 2 at 2.89 Å) and 3 Sc (2 at 2.89 and 1 at 3.08 Å)", "Al4": "4 Cu (1 at 2.50, 1 at 2.55 and 2 at 2.68 Å), 7 Al at 2.78 to 3.26 Å and 3 Sc (2 at 3.20 and 1 at 3.35 Å)", "Al5": "4 Cu (2 at 2.47, 1 at 2.51 and 1 at 2.54 Å), 3 Al (1 at 2.78 and 2 at 3.05 Å) and 5 Sc (2 at 2.90, 1 at 3.02 and 2 at 3.08 Å)"}, "shortest_distances_of_other_pairs_Å": {"Cu–Cu": 3.94}, "lowest_mixture_of_other_formulas": [{"formula": "ScCuAl2", "space_group": "Cmcm", "share_of_atoms": 0.667, "formation_energy_eV_per_atom": -0.478, "structure_is_from": "Alexandria"}, {"formula": "ScCu6Al6", "space_group": "Immm", "share_of_atoms": 0.289, "formation_energy_eV_per_atom": -0.371, "structure_is_by_analogy": true}, {"formula": "ScAl3", "space_group": "Pm-3m", "share_of_atoms": 0.044, "formation_energy_eV_per_atom": -0.481, "structure_is_from": "the Materials Project"}], "energy_above_that_mixture_meV_per_atom": 20}, "structure": {"cell": {"a": 4.05, "b": 23.886, "c": 6.528}, "sites": [["Sc", "4a", 0, 0.0199, 0], ["Sc", "4a", 0, 0.3253, 0.0315], ["Cu", "4a", 0, 0.1091, 0.7453], ["Cu", "4a", 0, 0.2723, 0.5417], ["Cu", "4a", 0, 0.4535, 0.7798], ["Al", "4a", 0, 0.0988, 0.3588], ["Al", "4a", 0, 0.2077, 0.8363], ["Al", "4a", 0, 0.2097, 0.242], ["Al", "4a", 0, 0.3765, 0.5095], ["Al", "4a", 0, 0.4459, 0.168]], "relaxed_in": "r²SCAN", "before_relaxation": {"source": "a calculated one from the Alexandria database", "space_group": "Cmc2_1", "cell": {"a": 4.092, "b": 24, "c": 6.569}, "sites": [["Sc", "4a", 0, 0.0197, 0], ["Sc", "4a", 0, 0.3257, 0.0326], ["Cu", "4a", 0, 0.1091, 0.7451], ["Cu", "4a", 0, 0.2731, 0.5432], ["Cu", "4a", 0, 0.4533, 0.7808], ["Al", "4a", 0, 0.0991, 0.357], ["Al", "4a", 0, 0.2079, 0.8374], ["Al", "4a", 0, 0.2095, 0.2435], ["Al", "4a", 0, 0.3774, 0.5089], ["Al", "4a", 0, 0.4464, 0.1692]]}}, "notes_on_the_results": {"notes": ["The relaxed crystal is itself among the listed phases, one from Alexandria.", "No lower state came from starting with parallel or opposed spins."]}, "run_times": {"relaxation_and_ground_state": ["The learned potential PET-MAD, first guess at the structure, which DFT may not use (20 atoms): 13 s on 4 vCPUs (AMD EPYC).", "r²SCAN single point, 2 runs (20 atoms): 40 s (120 k-points, light settings) and 41 s (36 k-points, spin-polarised) on 4 vCPUs (AMD EPYC).", "r²SCAN single point, 10 runs: from 21 s (20 atoms, 120 k-points, spin-polarised, light settings) to 6.2 min (40 atoms, 96 k-points, spin-polarised, light settings) on 16 vCPUs, summing to 14 min.", "r²SCAN relaxation (20 atoms, 120 k-points, 7 steps): 75 s on 16 vCPUs (AMD EPYC).", "r²SCAN single point with band energies (20 atoms, 144 k-points, bands at 174 k-points): 84 s on 16 vCPUs (Intel Xeon).", "Together these used 4.6 vCPU-hours."]}}